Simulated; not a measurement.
{"series": "Selective deposition: a molecule's loss from a layer of Et₂S [diethyl sulfide] on each surface, by H₂O [water]", "what_changes": "the surface", "about": "These values are gathered from the members' own records, and the series may have further members that aren't given here. A pair of members is compared in the methods that have both. The methods disagree on it if two put it in opposite orders, each by more than any stated margin, and it's otherwise too close to tell if one is within that margin. Signs are counted likewise. A percentage is null where the mean size is within the margin. Agreement between methods doesn't show that they're right.", "quantities": [{"quantity": "the energy of the fastest reaction's top, from the reactants, in eV", "methods_and_checks": ["Each member is the first loss from one small, full layer, of a molecule from its better-held half (or of the nearest pairs, for a disulfide). A molecule's going back as it came is left out of the losses by heat. Which sorts were searched depends on what lies near those molecules, such as a proton of the face's, so a difference between members may be their packings' doing. A lower path, or another reaction altogether, may exist. Plane-wave PAW DFT on slabs in the DFT code. Learned potentials proposed the structures, r²SCAN+rVV10 converged them, and any other method is a single point on those. Energies have no zero-point terms. The fastest of the searched reactions is taken for each member, by transition-state theory at 250 °C and 10 Pa, so its sort can change along the series. No rate can exceed the gas's collisions with a site. A star marks what is bound to the surface, and an amorphous face is one small patch, whose sites may not be typical. A product can fall back until its by-product leaves, or until a further step uses it up, which is assumed to take a second. An H atom that splits off an arriving molecule on a metal is assumed not to return. This method's transition states missed our check against measurements: r²SCAN+rVV10 put 18 of 19, mostly of small molecules on silicon and metals, lower against the gas than experiments do, and was off by 0.38 eV on average (76% of their mean size, or 3.7 decades in a rate at 250 °C), and rev-vdW-DF2 by 0.30 eV (59%). A second check judged r²SCAN+rVV10's mean errors by pass marks that we fixed beforehand. Its measurements are mostly of small molecules, and its desorptions mostly of weakly bound ones, near 200 K. The 55 free-energy barriers to desorption from metals were 22% off, mostly too high, which passes, but is no better than guessing one value for all (rev-vdW-DF2 was 30% off, mostly too low, and misses). Without Au and Ag r²SCAN+rVV10's error is 32%, which would miss. The 31 on bare oxides and graphite were 18% off, which passes (rev-vdW-DF2 was 29% off, and misses). The 20 prefactors of desorption were 1.5 decades off, mostly too high, which only just passes, but is no better than guessing one value for all. The 16 free-energy barriers to a first reaction on metals were 26% off, mostly too low, which misses (rev-vdW-DF2 was 26% off, mostly too low, and misses). The 14 free-energy barriers to a layer's decomposition on metals were 51% off, mostly too high, which misses, and is no better than guessing one value for all (rev-vdW-DF2 was 50% off, and misses). The worst was four times too high, in a perfect layer that left its fragments no free site, and 3 more layers gave no value. The 10 chances that a precursor reacts at a collision were 4.2 decades off, too high in 8, which misses, and is no better than guessing one value for all (rev-vdW-DF2 was 4.0 decades off, too high in 8, and misses). About half of those references are our estimates from the dose that saturates a face, whereas the calculation is for its best site. The 12 chances that H₂ or CH₄ reacts at a collision with a metal were 1.6 decades off, too high in 12, which passes (rev-vdW-DF2 was 1.0 decades off, too high in 10, and passes). The 43 full layers' densities were 27% off, which misses. On metals the outcome was right for 42 of 43 molecules that react on heating, and 18 of 27 that leave whole, which misses. Another 5 of its slowest cases hadn't ended. No rate was checked for a precursor of Mo, Ru or Hf, on a native oxide, or for any precursor on a layer. These are calculated steps on ideal slabs, and no forecast of whether or where a film grows, even where the methods agree. A rule that we built on such steps called 22 of 50 published cases of selective deposition rightly (44%), where always saying “no selectivity” gets 25."], "members": [{"member": "bare Cu(111)", "note": "C₄H₉S* + H₂O → Et₂S + OH*. Its cell is the wider one.", "r²SCAN+rVV10": 0.17, "rev-vdW-DF2": 0.3, "optB88-vdW": 0.27}, {"member": "bare Ru(0001)", "note": "C₂H₅S* + H₂O → C₂H₆S + OH*. In r²SCAN+rVV10 its products lie 1.26 eV above that top, which can matter more to its rate. Its cell is the wider one. The layer is crowded, in that its weakest molecule gains 0.5 eV less than a lone one in r²SCAN+rVV10. Any one molecule's loss can relieve that, so a fast loss may only thin the layer.", "r²SCAN+rVV10": 0.66, "rev-vdW-DF2": 0.7, "optB88-vdW": 0.59}]}, {"quantity": "the fastest reaction's barrier from the bound molecule, in eV", "methods_and_checks": ["Each member is the first loss from one small, full layer, of a molecule from its better-held half (or of the nearest pairs, for a disulfide). A molecule's going back as it came is left out of the losses by heat. Which sorts were searched depends on what lies near those molecules, such as a proton of the face's, so a difference between members may be their packings' doing. A lower path, or another reaction altogether, may exist. Plane-wave PAW DFT on slabs in the DFT code. Learned potentials proposed the structures, r²SCAN+rVV10 converged them, and any other method is a single point on those. Energies have no zero-point terms. The fastest of the searched reactions is taken for each member, by transition-state theory at 250 °C and 10 Pa, so its sort can change along the series. No rate can exceed the gas's collisions with a site. A star marks what is bound to the surface, and an amorphous face is one small patch, whose sites may not be typical. A product can fall back until its by-product leaves, or until a further step uses it up, which is assumed to take a second. An H atom that splits off an arriving molecule on a metal is assumed not to return. This method's transition states missed our check against measurements: r²SCAN+rVV10 put 18 of 19, mostly of small molecules on silicon and metals, lower against the gas than experiments do, and was off by 0.38 eV on average (76% of their mean size, or 3.7 decades in a rate at 250 °C), and rev-vdW-DF2 by 0.30 eV (59%). A second check judged r²SCAN+rVV10's mean errors by pass marks that we fixed beforehand. Its measurements are mostly of small molecules, and its desorptions mostly of weakly bound ones, near 200 K. The 55 free-energy barriers to desorption from metals were 22% off, mostly too high, which passes, but is no better than guessing one value for all (rev-vdW-DF2 was 30% off, mostly too low, and misses). Without Au and Ag r²SCAN+rVV10's error is 32%, which would miss. The 31 on bare oxides and graphite were 18% off, which passes (rev-vdW-DF2 was 29% off, and misses). The 20 prefactors of desorption were 1.5 decades off, mostly too high, which only just passes, but is no better than guessing one value for all. The 16 free-energy barriers to a first reaction on metals were 26% off, mostly too low, which misses (rev-vdW-DF2 was 26% off, mostly too low, and misses). The 14 free-energy barriers to a layer's decomposition on metals were 51% off, mostly too high, which misses, and is no better than guessing one value for all (rev-vdW-DF2 was 50% off, and misses). The worst was four times too high, in a perfect layer that left its fragments no free site, and 3 more layers gave no value. The 10 chances that a precursor reacts at a collision were 4.2 decades off, too high in 8, which misses, and is no better than guessing one value for all (rev-vdW-DF2 was 4.0 decades off, too high in 8, and misses). About half of those references are our estimates from the dose that saturates a face, whereas the calculation is for its best site. The 12 chances that H₂ or CH₄ reacts at a collision with a metal were 1.6 decades off, too high in 12, which passes (rev-vdW-DF2 was 1.0 decades off, too high in 10, and passes). The 43 full layers' densities were 27% off, which misses. On metals the outcome was right for 42 of 43 molecules that react on heating, and 18 of 27 that leave whole, which misses. Another 5 of its slowest cases hadn't ended. No rate was checked for a precursor of Mo, Ru or Hf, on a native oxide, or for any precursor on a layer. These are calculated steps on ideal slabs, and no forecast of whether or where a film grows, even where the methods agree. A rule that we built on such steps called 22 of 50 published cases of selective deposition rightly (44%), where always saying “no selectivity” gets 25."], "members": [{"member": "bare Cu(111)", "note": "C₄H₉S* + H₂O → Et₂S + OH*. Its cell is the wider one.", "r²SCAN+rVV10": 0.6, "rev-vdW-DF2": 0.65, "optB88-vdW": 0.67}, {"member": "bare Ru(0001)", "note": "C₂H₅S* + H₂O → C₂H₆S + OH*. In r²SCAN+rVV10 its products lie 1.26 eV above that top, which can matter more to its rate. Its cell is the wider one. The layer is crowded, in that its weakest molecule gains 0.5 eV less than a lone one in r²SCAN+rVV10. Any one molecule's loss can relieve that, so a fast loss may only thin the layer.", "r²SCAN+rVV10": 1.2, "rev-vdW-DF2": 1.05, "optB88-vdW": 0.92}]}, {"quantity": "the fastest reaction's effective free-energy barrier G at 250 °C and 10 Pa, in eV, such that its rate for a site is (kT/h) exp(−G/kT)", "methods_and_checks": ["Each member is the first loss from one small, full layer, of a molecule from its better-held half (or of the nearest pairs, for a disulfide). A molecule's going back as it came is left out of the losses by heat. Which sorts were searched depends on what lies near those molecules, such as a proton of the face's, so a difference between members may be their packings' doing. A lower path, or another reaction altogether, may exist. Plane-wave PAW DFT on slabs in the DFT code. Learned potentials proposed the structures, r²SCAN+rVV10 converged them, and any other method is a single point on those. Energies have no zero-point terms. The fastest of the searched reactions is taken for each member, by transition-state theory at 250 °C and 10 Pa, so its sort can change along the series. No rate can exceed the gas's collisions with a site. A star marks what is bound to the surface, and an amorphous face is one small patch, whose sites may not be typical. A product can fall back until its by-product leaves, or until a further step uses it up, which is assumed to take a second. An H atom that splits off an arriving molecule on a metal is assumed not to return. This method's transition states missed our check against measurements: r²SCAN+rVV10 put 18 of 19, mostly of small molecules on silicon and metals, lower against the gas than experiments do, and was off by 0.38 eV on average (76% of their mean size, or 3.7 decades in a rate at 250 °C), and rev-vdW-DF2 by 0.30 eV (59%). A second check judged r²SCAN+rVV10's mean errors by pass marks that we fixed beforehand. Its measurements are mostly of small molecules, and its desorptions mostly of weakly bound ones, near 200 K. The 55 free-energy barriers to desorption from metals were 22% off, mostly too high, which passes, but is no better than guessing one value for all (rev-vdW-DF2 was 30% off, mostly too low, and misses). Without Au and Ag r²SCAN+rVV10's error is 32%, which would miss. The 31 on bare oxides and graphite were 18% off, which passes (rev-vdW-DF2 was 29% off, and misses). The 20 prefactors of desorption were 1.5 decades off, mostly too high, which only just passes, but is no better than guessing one value for all. The 16 free-energy barriers to a first reaction on metals were 26% off, mostly too low, which misses (rev-vdW-DF2 was 26% off, mostly too low, and misses). The 14 free-energy barriers to a layer's decomposition on metals were 51% off, mostly too high, which misses, and is no better than guessing one value for all (rev-vdW-DF2 was 50% off, and misses). The worst was four times too high, in a perfect layer that left its fragments no free site, and 3 more layers gave no value. The 10 chances that a precursor reacts at a collision were 4.2 decades off, too high in 8, which misses, and is no better than guessing one value for all (rev-vdW-DF2 was 4.0 decades off, too high in 8, and misses). About half of those references are our estimates from the dose that saturates a face, whereas the calculation is for its best site. The 12 chances that H₂ or CH₄ reacts at a collision with a metal were 1.6 decades off, too high in 12, which passes (rev-vdW-DF2 was 1.0 decades off, too high in 10, and passes). The 43 full layers' densities were 27% off, which misses. On metals the outcome was right for 42 of 43 molecules that react on heating, and 18 of 27 that leave whole, which misses. Another 5 of its slowest cases hadn't ended. No rate was checked for a precursor of Mo, Ru or Hf, on a native oxide, or for any precursor on a layer. These are calculated steps on ideal slabs, and no forecast of whether or where a film grows, even where the methods agree. A rule that we built on such steps called 22 of 50 published cases of selective deposition rightly (44%), where always saying “no selectivity” gets 25."], "members": [{"member": "bare Cu(111)", "note": "C₄H₉S* + H₂O → Et₂S + OH*. In r²SCAN+rVV10 that rate is 10^-0.2 s⁻¹. Its cell is the wider one.", "r²SCAN+rVV10": 1.38, "rev-vdW-DF2": 1.5, "optB88-vdW": 1.47}, {"member": "bare Ru(0001)", "note": "C₂H₅S* + H₂O → C₂H₆S + OH*. In r²SCAN+rVV10 its products lie 1.26 eV above that top, which can matter more to its rate. In r²SCAN+rVV10 that rate is 10^-11.6 s⁻¹. Its cell is the wider one. The layer is crowded, in that its weakest molecule gains 0.5 eV less than a lone one in r²SCAN+rVV10. Any one molecule's loss can relieve that, so a fast loss may only thin the layer.", "r²SCAN+rVV10": 2.56, "rev-vdW-DF2": 2.48, "optB88-vdW": 2.45}]}]}